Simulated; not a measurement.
{"formula": "Mg10Si3O14(OH)4", "space_group": "Pnnm", "property": "the elastic constants, and the bulk, shear and Young's moduli, in HSE06", "method": {"name": "small strains in HSE06, starting from the crystal as relaxed in HSE06", "program": "dft", "run_in": "HSE06", "as_run": ["The DFT code strained the relaxed crystal in HSE06. Its stresses are corrected for a coarse k-mesh by runs of r²SCAN."], "in_general": "The crystal is relaxed in HSE06, with D3 dispersion if its ground state is in HSE06+D3 or has layers, chains or molecules, and strained slightly along each independent direction, in its magnetic order. Each cell's atoms are relaxed on a coarse k-mesh, and r²SCAN's change of stress on a fine one corrects for that, except in magnetic, correlated or nearly gapless insulators. The moduli are Hill's means at 0 K. The DFT code relaxes the crystal and each strained cell's atoms, and gives the stresses. Our own scripts combine them and fit the constants."}, "notes": ["The DFT code strained the relaxed crystal in HSE06. Its stresses are corrected for a coarse k-mesh by runs of r²SCAN."], "values": {"bulk_modulus_in_HSE06_in_GPa": 151, "shear_modulus_in_HSE06_in_GPa": 97, "Young's_modulus_in_HSE06_in_GPa": 240}, "structure": {"cell": {"a": 5.099, "b": 13.975, "c": 8.72}, "sites": [["Mg", "4e", 0, 0, 0.3415], ["Mg", "4f", 0, 0.5, 0.3217], ["Mg", "4g", 0.3312, 0.174, 0], ["Mg", "8h", 0.1575, 0.8234, 0.1761], ["H", "8h", 0.0794, 0.1916, 0.3978], ["Si", "2a", 0, 0, 0], ["Si", "4g", 0.0147, 0.3765, 0], ["O", "4g", 0.008, 0.2588, 0], ["O", "4g", 0.2925, 0.586, 0], ["O", "4g", 0.3032, 0.9213, 0], ["O", "8h", 0.0189, 0.2474, 0.3416], ["O", "8h", 0.1444, 0.0731, 0.1448], ["O", "8h", 0.1681, 0.4137, 0.1563]], "relaxed_in": "HSE06", "starting_structure": "a published one from the Crystallography Open Database, whose coordinates are uncertain"}, "notes_on_the_results": {"notes": ["Elastic constants in GPa (atoms relaxed under strains of about 1%, x along a and y in the plane of a and b): C₁₁ = 278, C₁₂ = 68.6, C₁₃ = 96.3, C₂₂ = 309, C₂₃ = 76.4, C₃₃ = 288, C₄₄ = 89.7, C₅₅ = 97.3, C₆₆ = 89.2.", "A polycrystal, by Hill's mean: bulk modulus 151 GPa, shear modulus 97.0 GPa, Young's modulus 240 GPa, Poisson's ratio 0.24.", "Held at HSE06's lattice and not its own, and with its atoms relaxed, r²SCAN gives a bulk modulus of 152 GPa and a shear modulus of 99.5 GPa."]}, "run_times": {"this_calculation": ["r²SCAN relaxation in a fixed cell for the elastic constants, 7 runs (70 atoms, 36 k-points): from 41 s to 58 s (both of those: 5 steps) on 16 vCPUs, summing to 6.0 min.", "HSE06 relaxation in a fixed cell for the elastic constants, 6 runs (70 atoms, 4 k-points): from 19 s (3 steps) to 28 s (4 steps) on 16 vCPUs (AMD EPYC), summing to 2.3 min.", "r²SCAN single point for the elastic constants, 6 runs (70 atoms, 4 k-points): 13 s each on 4 vCPUs (AMD EPYC), summing to 78 s.", "r²SCAN single point for the elastic constants, 6 runs (70 atoms, 36 k-points): 11 to 20 s each on 16 vCPUs, summing to 97 s.", "Together these used 2.7 vCPU-hours."]}}